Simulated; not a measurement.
{"formula": "Sr2Pd3Cu", "space_group": "R-3m", "property": "relaxed structure and formation energy", "method": {"name": "r²SCAN", "program": "dft", "known_error": "On alloys and other crystals with few anions or none in our tests, it missed measured formation enthalpies by 0.05 eV per atom and volumes by 1.5% on average. Its competing phases and elements may have used one too. Put on one zero, their energies agreed within 0.13 meV per atom in nine of ten, but about one magnetic run in fifty ended in another state."}, "notes": ["A learned potential took the relaxation's first steps, and DFT finished it. No distortion of lower symmetry was looked for, except any that an order of spins or orbitals brings, so the crystal may be unstable against one.", "The hull is built from a list of measured and predicted phases of these elements, in the same method. Most of those were relaxed by a learned potential and then loosely by DFT, which in a few left the potential's cell as it was.", "In our tests the cohesive energies of 22 transition metals missed by 0.4 eV per atom on average, and a compound carries its elements' errors in proportion.", "The states at the Fermi level are averaged over about 0.1 eV.", "The formation energy is relative to fcc Sr (ferromagnetic in r²SCAN, unlike the real metal; the moments lower that metal by about 8 meV per Sr atom), fcc Pd (ferromagnetic in r²SCAN, unlike the real metal; the moments lower that metal by about 10 meV per Pd atom) and fcc Cu."], "caution": "Some of these results are doubtful; see the notes after them.", "values": {"formation_energy_eV_per_atom": -0.538, "energy_above_hull_meV_per_atom": 0, "cohesive_energy_eV_per_atom": 3.84, "band_gap_eV": 0.0, "states_at_fermi_level_per_eV_per_atom": 0.38, "unenhanced_sommerfeld_coefficient_mJ_per_K2_per_mol_of_atoms": 0.9, "density_g_per_cm3": 7.82, "volume_Å3_per_atom": 19.76, "magnetic_order": "none", "dimensions_of_bonding": 3, "is_polar": false, "nearest_neighbours_Å": {"Pd–Cu": 2.69, "Sr–Pd": 3.12}, "neighbours": {"Sr": "9 Pd (3 at 3.12 and 6 at 3.26 Å), 4 Sr (1 at 3.27 and 3 at 3.42 Å) and 3 Cu at 3.30 Å", "Pd": "2 Cu at 2.69 Å, 4 Pd at 2.82 Å and 6 Sr (2 at 3.12 and 4 at 3.26 Å) [icosahedron]", "Cu": "6 Pd at 2.69 Å and 6 Sr at 3.30 Å [icosahedron]"}, "lowest_mixture_of_other_formulas": [{"formula": "Sr2Pd3", "space_group": "Cmce", "share_of_atoms": 0.833, "formation_energy_eV_per_atom": -0.644, "structure_is_from": "OQMD"}, {"formula": "Cu", "share_of_atoms": 0.167}], "energy_above_that_mixture_meV_per_atom": -1}, "structure": {"cell": {"a": 5.65, "c": 12.867}, "sites": [["Sr", "6c", 0, 0, 0.373], ["Pd", "9d", 0.5, 0, 0.5], ["Cu", "3a", 0, 0, 0]], "relaxed_in": "r²SCAN", "before_relaxation": {"source": "a guess, made by putting other elements into another crystal's structure, and relaxing or resizing it with learned potentials", "space_group": "R-3m", "cell": {"a": 5.639, "c": 12.86}, "sites": [["Sr", "6c", 0, 0, 0.3729], ["Pd", "9d", 0.5, 0, 0.5], ["Cu", "3a", 0, 0, 0]]}}, "notes_on_the_results": {"notes": ["Learned potentials relaxed some other structures of this formula and put them higher, and DFT didn't calculate them, so one may still be lower. The nearest is in space group P6_3/mmc, and is estimated to lie about 25 meV per atom higher.", "The relaxed crystal is itself among the listed phases, one built by analogy with a form of Ca₂Pd₃Cu.", "No lower state came from starting with parallel spins."]}, "run_times": {"relaxation_and_ground_state": ["The learned potential PET-MAD, first guess at the structure, which DFT may not use (6 atoms): 16 s on 4 vCPUs (AMD EPYC).", "r²SCAN single point, 5 runs (6 atoms): from 5 s (7×7×7 k-mesh, light settings) to 16 s (9×9×9 k-mesh) on 4 vCPUs (AMD EPYC), summing to 45 s.", "r²SCAN relaxation (6 atoms, 7×7×7 k-mesh, 4 steps): 14 s on 4 vCPUs (AMD EPYC).", "r²SCAN single point with band energies (6 atoms, 432 k-points, bands at 189 k-points): 15 s on 4 vCPUs (AMD EPYC).", "Together these used 6.0 vCPU-minutes."]}}